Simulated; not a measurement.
{"formula": "Ag2Zn", "space_group": "I4/mmm", "property": "relaxed structure and formation energy", "method": {"name": "r²SCAN", "program": "dft", "known_error": "On alloys and other crystals with few anions or none in our tests, it missed measured formation enthalpies by 0.05 eV per atom and volumes by 1.5% on average. Its competing phases and elements may have used any of our builds. Put on one zero, their energies agreed within 0.13 meV per atom in nine of ten, but about one magnetic run in fifty ended in another state."}, "notes": ["DFT took every step of the relaxation. No distortion of lower symmetry was looked for, except any that an order of spins or orbitals brings, so the crystal may be unstable against one.", "The hull is built from a list of measured and predicted phases of these elements, in the same method. Most of those were relaxed by a learned potential and then loosely by DFT, which in a few left the potential's cell as it was.", "In our tests the cohesive energies of 22 transition metals missed by 0.4 eV per atom on average, and a compound carries its elements' errors in proportion.", "The states at the Fermi level are averaged over about 0.1 eV.", "The formation energy is relative to fcc Ag and hcp Zn."], "caution": "Some of these results are doubtful; see the notes after them.", "structure": {"cell": {"a": 2.921, "c": 11.344}, "sites": [["Ag", "4e", 0, 0, 0.3412], ["Zn", "2a", 0, 0, 0]], "relaxed_in": "r²SCAN", "before_relaxation": {"source": "a calculated one from the Alexandria database", "space_group": "Cmcm", "cell": {"a": 9.446, "b": 4.649, "c": 4.578}, "sites": [["Ag", "8g", 0.1574, 0.2161, 0.25], ["Zn", "4c", 0, 0.7111, 0.25]]}}, "values": {"formation_energy_eV_per_atom": -0.025, "energy_above_hull_meV_per_atom": 13, "cohesive_energy_eV_per_atom": 2.43, "band_gap_eV": 0.0, "states_at_fermi_level_per_eV_per_atom": 0.28, "unenhanced_sommerfeld_coefficient_mJ_per_K2_per_mol_of_atoms": 0.65, "density_g_per_cm3": 9.64, "volume_Å3_per_atom": 16.13, "magnetic_order": "none", "dimensions_of_bonding": 3, "is_polar": false, "nearest_neighbours_Å": {"Ag–Zn": 2.74}, "neighbours": {"Ag": "4 Zn at 2.74 Å and 8 Ag at 2.92 Å [cuboctahedron]", "Zn": "8 Ag at 2.74 Å and 4 Zn at 2.92 Å [cuboctahedron]"}, "lowest_mixture_of_other_formulas": [{"formula": "Ag6Zn7", "space_group": "R-3m", "share_of_atoms": 0.619, "formation_energy_eV_per_atom": -0.052, "structure_is_from": "Alexandria"}, {"formula": "Ag", "share_of_atoms": 0.381}], "energy_above_that_mixture_meV_per_atom": 7}, "notes_on_the_results": {"notes": ["The crystal's relaxation began in space group Cmcm with 6 atoms in the primitive cell, and ended within 0.03 Å of the higher symmetry of space group I4/mmm.", "Started from a learned potential's guess instead, DFT relaxes the crystal into another form, which isn't clearly lower.", "The crystal lies 13 meV per atom above another structure of this formula, one from Alexandria in space group P-62m. That structure has a formation energy of −0.038 eV per atom and 16.1 Å³ per atom, and is listed with 9 atoms in its primitive cell. On its own mesh of k-points, that structure's gap is zero in r²SCAN.", "No lower state came from starting with parallel spins."]}, "run_times": {"relaxation_and_ground_state": ["The learned potential PET-MAD, first guess at the structure, which DFT may not use (6 atoms): 15 s on 4 vCPUs (AMD EPYC).", "r²SCAN single point, 13 runs: from 5 s (3 atoms, 243 k-points, spin-polarised) to 22 s (6 atoms, 864 k-points) on 4 vCPUs (Intel Xeon), summing to 2.2 min.", "r²SCAN relaxation, 6 runs: from 8 s (3 atoms, 800 k-points, 2 steps) to 44 s (6 atoms, 400 k-points, 16 steps) on 4 vCPUs (Intel Xeon), summing to 2.4 min.", "r²SCAN relaxation, 2 runs: 14 s (6 atoms, 900 k-points, 6 steps) and 14 s (3 atoms, 4,096 k-points, 5 steps) on 16 vCPUs (Intel Xeon).", "r²SCAN single point with band energies (3 atoms, 1,125 k-points, bands at 351 k-points): 11 s on 4 vCPUs (Intel Xeon).", "Together these used 27 vCPU-minutes."]}}